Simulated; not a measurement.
{"material": "amorphous Si₆₉Li₂₄B₇ oxide", "family": "silicate glasses and oxynitrides", "design": {"base": "Si", "second": "Li", "second_percent": 24, "third": "B", "third_percent": 7, "fourth": null, "fourth_percent": 0, "nitrogen": 0}, "nominal_atomic_percent": {"B": 2.69, "Li": 9.21, "O": 61.61, "Si": 26.49}, "method": "One cell of this glass, which learned potentials quenched from the melt and DFT then relaxed. One cell's values scatter about the glass's. Springs kept the hot anions from pairing. So fast a quench leaves more disorder than a real glass has, and the composition may really crystallise or unmix. VASP then calculated the cells in r²SCAN+rVV10 at one k-point, without spin. A cell counts as relaxed if no force is over 0.15 eV/Å. A learned potential proposes how the ions follow a strain or a field, and directions in which it slides are pinned. That can leave one cell's modulus a fifth too high. The moduli are Voigt's averages, an upper bound. Neighbours are counted within 1.32 times the cation's usual distance to its three nearest anions, and their means are over the cations. The mean bond length averages each kind of bond's median. The formation energy is from the elements' crystals and molecules, whose runs had their own cutoff and k-meshes, with no correction. The electrons' responses are plain r²SCAN's. The spectrum is of independent electrons on a finer mesh, with the empty bands raised by HSE06's shift. Tauc's line is fitted where α is 30,000 to 200,000 per cm, and no gap is given where it ends well below the cells' lowest transitions. The index is at 633 nm, from ε∞ in a finite field, with that spectrum's dispersion.", "check_against_measurements": {"summary": "Against measurements on dense films and bulk glasses of oxides and oxynitrides, this method's mean error, and its root-mean-square error in a change, were: density 1% low and 5% (45 cases); Young's modulus 18% low and 21% (29 cases); index 1% high and 3% (34 cases); dielectric constant κ 3% low and 37% (76 cases); Tauc gap 13% low and 23% (31 cases, and 1 with no value). Over amorphous materials of all sorts, they were 1% high and 2% for 50 bond lengths, and 1% high and 13% for 53 coordination numbers. No formation energy or thermal conductivity was compared.", "properties": {"density": {"bar": "met", "least_change_taken_as_resolved": "12%"}, "Young's modulus": {"bar": "missed, with an error in a change of 21% (23% among films), against a bar of 11% and 64% for predicting no change", "least_change_taken_as_resolved": "26%"}, "refractive index": {"bar": "missed, with an error in a change of 4.1% among films, against a bar of 3.5% and 19% for predicting no change", "least_change_taken_as_resolved": "7%"}, "dielectric constant κ": {"bar": "missed, with an error in a change of 37% (45% among films), against a bar of 15% and 90% for predicting no change", "least_change_taken_as_resolved": "57%"}, "Tauc gap": {"bar": "missed, with an error in a change of 23%, against a bar of 9% and 39% for predicting no change", "least_change_taken_as_resolved": "26%"}, "mean bond length": {"bar": "missed, with an error in a change of 2.7% among films, against a bar of 2% and 22% for predicting no change", "least_change_taken_as_resolved": "4%"}, "mean coordination number": {"bar": "missed, with an error in a change of 13% (15% among films), against a bar of 10% and 69% for predicting no change", "least_change_taken_as_resolved": "17%"}}}, "atoms_in_the_cell": {"B": 3, "Li": 9, "O": 63, "Si": 27}, "density_g_per_cm3": 2.146, "youngs_modulus_gpa": 54.342, "mean_coordination": 3.897, "mean_bond_length_angstrom": 1.696, "formation_energy_ev_per_atom": -2.844, "static_dielectric_constant": 4.58, "refractive_index": 1.471, "tauc_gap_ev": 7.133, "bulk_modulus_gpa": 35.072, "shear_modulus_gpa": 21.881, "electronic_dielectric_constant": 2.14, "hse06_gap_between_levels_at_gamma_ev": 5.746, "failures": [], "structure_from_the_learned_potential": {"cubic_cell_side_angstrom": 11.301, "positions_angstrom": {"B": [[6.459, 8.307, 4.909], [1.564, 5.917, 2.439], [5.129, 7.223, 10.347]], "Li": [[0.563, 2.948, 1.63], [9.248, 1.013, 1.53], [8.589, 8.745, 9.514], [11.087, 0.238, 3.02], [6.763, 1.076, 11.106], [0.304, 10.77, 0.64], [4.174, 6.703, 1.875], [2.682, 3.8, 2.944], [6.39, 7.855, 8.065]], "O": [[3.058, 1.423, 3.467], [0.951, 10.771, 5.767], [5.636, 10.462, 10.997], [6.408, 8.265, 3.534], [10.981, 6.818, 7.927], [7.112, 1.517, 8.977], [9.713, 4.822, 6.924], [5.629, 7.502, 5.685], [5.397, 5.846, 10.269], [7.215, 4.23, 3.365], [7.653, 4.123, 8.423], [11.289, 8.399, 1.445], [6.415, 8.068, 10.016], [0.541, 4.22, 8.187], [8.073, 11.116, 7.038], [0.988, 3.526, 3.467], [1.632, 8.344, 8.904], [2.973, 3.903, 7.423], [5.164, 5.898, 3.681], [1.299, 11.237, 2.099], [9.904, 9.414, 6.074], [4.048, 1.213, 10.445], [9.945, 10.59, 1.617], [4.341, 2.424, 5.622], [9.707, 3.771, 4.263], [2.132, 7.748, 0.092], [1.034, 6.587, 3.536], [4.929, 4.989, 6.127], [3.118, 6.718, 5.223], [7.649, 3.631, 5.855], [7.261, 1.278, 1.527], [6.278, 3.383, 10.52], [5.591, 0.932, 3.73], [7.987, 1.773, 4.028], [7.329, 9.162, 5.469], [9.129, 2.224, 7.537], [1.49, 1.852, 7.135], [8.996, 8.399, 2.873], [10.846, 0.294, 7.65], [10.506, 1.949, 2.544], [9.167, 0.143, 9.441], [7.55, 10.62, 3.249], [11.061, 1.701, 5.175], [1.999, 2.672, 9.629], [4.922, 7.835, 0.45], [2.338, 2.115, 0.982], [11.06, 7.172, 10.447], [2.823, 5.528, 2.341], [3.824, 3.835, 11.061], [8.03, 8.566, 7.85], [0.827, 5.573, 5.955], [0.944, 8.168, 5.62], [3.826, 11.253, 1.375], [4.672, 3.371, 3.227], [5.661, 4.92, 1.357], [11.076, 9.659, 3.763], [5.291, 3.105, 7.998], [4.064, 7.631, 9.489], [0.478, 11.255, 10.225], [0.704, 5.868, 1.307], [7.244, 9.034, 1.131], [3.154, 9.968, 10.366], [10.475, 9.259, 8.978]], "Si": [[6.565, 3.057, 8.961], [2.772, 8.422, 10.053], [8.596, 3.715, 7.162], [0.423, 0.874, 6.406], [0.05, 9.481, 5.337], [10.728, 10.92, 9.141], [5.279, 4.518, 11.14], [7.56, 9.113, 2.726], [4.657, 6.272, 5.182], [7.076, 0.85, 3.037], [11.189, 5.371, 7.246], [4.394, 3.593, 6.753], [2.578, 0.788, 2.034], [10.302, 9.257, 2.386], [8.435, 0.889, 8.183], [6.083, 8.925, 0.062], [4.446, 1.981, 4.069], [4.098, 11.023, 11.105], [0.625, 7.264, 0.516], [1.73, 3.127, 8.097], [8.167, 3.339, 4.337], [10.956, 2.763, 3.863], [0.081, 7.909, 9.027], [1.491, 6.754, 5.064], [8.383, 9.533, 6.661], [5.719, 4.573, 2.928], [3.035, 2.448, 10.831]]}}, "structure_relaxed_by_dft": {"cubic_cell_side_angstrom": 11.293, "positions_angstrom": {"B": [[6.467, 8.314, 4.914], [1.579, 5.925, 2.445], [5.115, 7.231, 10.307]], "Li": [[0.566, 2.976, 1.612], [9.253, 1.033, 1.491], [8.474, 8.385, 9.488], [11.075, 0.252, 3.041], [6.812, 1.01, 11.074], [0.309, 10.75, 0.651], [4.188, 6.725, 1.875], [2.702, 3.786, 2.929], [6.293, 7.851, 7.955]], "O": [[3.068, 1.434, 3.452], [0.952, 10.767, 5.786], [5.655, 10.47, 10.976], [6.418, 8.244, 3.537], [10.941, 6.821, 7.938], [7.098, 1.513, 8.994], [9.694, 4.809, 6.917], [5.636, 7.513, 5.704], [5.374, 5.854, 10.241], [7.224, 4.207, 3.325], [7.634, 4.118, 8.417], [0.027, 8.425, 1.448], [6.431, 8.072, 9.978], [0.524, 4.232, 8.205], [8.06, 11.034, 7.133], [0.993, 3.548, 3.467], [1.606, 8.368, 8.879], [2.955, 3.913, 7.41], [5.181, 5.889, 3.71], [1.309, 11.206, 2.126], [9.906, 9.4, 6.087], [4.059, 1.231, 10.43], [9.938, 10.591, 1.638], [4.34, 2.444, 5.614], [9.704, 3.77, 4.264], [2.141, 7.755, 0.057], [1.048, 6.586, 3.548], [4.944, 4.999, 6.165], [3.125, 6.706, 5.242], [7.62, 3.643, 5.834], [7.264, 1.291, 1.521], [6.268, 3.4, 10.526], [5.599, 0.935, 3.733], [7.996, 1.759, 4.034], [7.331, 9.187, 5.456], [9.086, 2.206, 7.499], [1.464, 1.863, 7.144], [9.005, 8.381, 2.864], [10.817, 0.294, 7.658], [10.515, 1.966, 2.527], [9.187, 0.222, 9.495], [7.532, 10.602, 3.225], [11.052, 1.694, 5.163], [1.998, 2.683, 9.626], [4.907, 7.853, 0.415], [2.335, 2.098, 0.976], [11.042, 7.196, 10.449], [2.837, 5.53, 2.34], [3.814, 3.848, 11.072], [8.022, 8.416, 7.783], [0.82, 5.578, 5.974], [0.96, 8.168, 5.636], [3.829, 11.236, 1.359], [4.683, 3.371, 3.208], [5.646, 4.965, 1.354], [11.076, 9.645, 3.778], [5.268, 3.086, 8.011], [4.062, 7.649, 9.431], [0.505, 11.214, 10.22], [0.715, 5.888, 1.309], [7.242, 8.998, 1.122], [3.17, 9.981, 10.324], [10.414, 9.264, 8.975]], "Si": [[6.548, 3.052, 8.97], [2.768, 8.44, 10.009], [8.564, 3.709, 7.147], [0.405, 0.877, 6.414], [0.055, 9.472, 5.352], [10.708, 10.917, 9.159], [5.268, 4.537, 11.132], [7.563, 9.093, 2.715], [4.669, 6.272, 5.207], [7.081, 0.847, 3.031], [11.16, 5.375, 7.254], [4.388, 3.599, 6.763], [2.583, 0.775, 2.031], [10.311, 9.252, 2.396], [8.426, 0.883, 8.208], [6.09, 8.923, 0.04], [4.454, 1.987, 4.063], [4.114, 11.029, 11.077], [0.639, 7.282, 0.511], [1.715, 3.141, 8.097], [8.164, 3.333, 4.326], [10.956, 2.771, 3.86], [0.053, 7.93, 9.02], [1.497, 6.748, 5.08], [8.383, 9.476, 6.675], [5.725, 4.582, 2.92], [3.037, 2.456, 10.824]]}}, "run_times": ["melt and quench on the learned potential PET-MAD-S 1.6 (with VASP's single points, to correct its pressure), 6 runs (99 to 102 atoms): 7,574 to 13,119 s each on 4 vCPUs (AMD EPYC).", "r²SCAN+rVV10 relaxation in VASP, 6 runs (99 to 102 atoms): 207 to 628 s each on 16 vCPUs (AMD EPYC, Intel Xeon).", "r²SCAN response to a field in VASP, 4 runs (99 to 102 atoms): 1,266 to 1,541 s each on 16 vCPUs (AMD EPYC).", "r²SCAN+rVV10 force constants in VASP, 4 runs (99 to 102 atoms): 396 to 866 s each on 16 vCPUs (AMD EPYC, Intel Xeon).", "r²SCAN+rVV10 elastic constants in VASP, with no result: 888 s on 16 vCPUs (AMD EPYC).", "HSE06 levels in VASP, 4 runs (99 to 102 atoms): 145 to 161 s each on 16 vCPUs (AMD EPYC).", "r²SCAN optical spectrum in VASP, 4 runs (99 to 102 atoms): 369 to 850 s each on 16 vCPUs (AMD EPYC, Intel Xeon).", "r²SCAN+rVV10 elastic constants in VASP, 5 runs (99 to 102 atoms): 730 to 1,057 s each on 16 vCPUs (AMD EPYC, Intel Xeon).", "r²SCAN response to a field in VASP (again, by damped steps, as the Born charges had missed their sum rule), 2 runs (101 to 102 atoms): 1,582 to 2,346 s each on 16 vCPUs (AMD EPYC, Intel Xeon)."]}